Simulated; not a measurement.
{"material": "RhSn₂ on AlN(0001)", "family": "contacts to nitride semiconductors", "design": {"semiconductor": "AlN", "face": "(0001)", "contact": "RhSn2"}, "name": "RhSn₂ on AlN(0001)", "semiconductor": "AlN", "semiconductor_face": "(0001)", "contact": "RhSn2", "contact_structure": "relaxed from COD 1523795", "contact_space_group": "I4/mcm", "spin": "none, so any magnetic order is left out", "terminating_element": null, "segregated_element": null, "method": "Periodic cells of alternating semiconductor and contact, each with two interfaces and its own orientation of the contact, which takes the strain. The learned potential PET-MAD chose each cell's endings and arrangement. Our DFT code then relaxed all but the semiconductor's middle in r²SCAN (PAW, 480 eV). A barrier joins r²SCAN's Fermi level to the bulk's HSE06 band edges through the electrostatic potential in that middle, with spin–orbit coupling in the valence edge. It is the named face's, and the interface energy is the mean of that face's and the opposite one's. The interface energy is against the bulk semiconductor and the strained contact, whose strain energy is the learned potential's, at the chemical potentials given, which are in the middle of any range that is left free, and against the pure element for any added atoms. That with no reservoir has each cell at the potentials that favour it least, of those that the two crystals allow. A relaxation has settled once its forces are under 0.12 eV/Å and the next step promises under 0.03 eV, or once they are under 0.35 eV/Å and two steps have gained under 0.03 eV.", "check_against_measurements": {"summary": "This method failed its comparison with measurements on such contacts. Against published electron barriers of 13 contacts on GaN and AlN, it was 1.16 eV off (root mean square), though studies of n-type and p-type layers differ by more than that among themselves. Within one study, the difference between two contacts was 1.00 eV off, which is worse than the 0.42 eV of predicting none. AlGaN₂, BN, most compounds and interface energies are unchecked. That comparison came before the search was made to favour stoichiometric faces, and a rerun of most of its cases was still worse than predicting none. The calculated gaps of GaN and AlN are 3.15 and 5.61 eV, against a measured 3.43 (Liu et al., MRS Proceedings) and 6.02 (Physical Review B 82, 075208, 2010). So these values are this method's, and aren't known to be a real contact's.", "properties": {}}, "notes": ["on this polar face the barrier is rough, as the potential's slope in the semiconductor's middle is followed in a straight line to the face", "every interface is clean and at 0 K; the search lets the outer 3 to 4 Å of each crystal mix, which for a reactive metal can take up most or all of the contact, as that may be only 11 Å thick", "the search is short and can miss the lowest arrangement, and the barriers have no image lowering or band bending", "the k-mesh is shifted to leave out the zone's centre, so states at a band's very edge aren't sampled; a negative barrier means that the Fermi level lies in the band, and its size is rough", "VASP supplied the band edges' small steps from the k-mesh to the true extrema, and the spin–orbit shift", "in choosing the cells, any more or less N than a stoichiometric face has was priced at whichever end of the semiconductor's range of chemical potentials favours it least", "the search could add or remove outer atoms, so the element that meets the contact needn't be the one that usually ends this face"], "electron_barrier_eV": 2.39, "hole_barrier_eV": 3.22, "hse06_band_gap_eV": 5.61, "interface_energy_J_per_m2": 1.97, "interface_energy_with_no_reservoir_J_per_m2": 2.22, "values_are": "means over the cells", "cells_without_a_result": 0, "barrier_standard_error_eV": 0.23, "barrier_standard_error_is": "from these cells' scatter", "chemical_potentials_against_the_elements_eV": {"Al": -1.63, "N": -1.63, "Rh": -0.66, "Sn": -0.33}, "cells": [{"contact_face": "(112)", "contact_strains_percent": [2.4, 0.2], "area_angstrom2": 50.1, "formula": "Al54N54Rh12Sn22", "electron_barrier_eV": 2.76, "hole_barrier_eV": 2.85, "interface_energy_J_per_m2": 2.09, "rough_electron_barrier_at_the_opposite_face_eV": 3.0, "k_mesh": [6, 4, 1], "largest_force_eV_per_angstrom": 0.019, "relaxation_settled": true, "thickest_mixed_layer_angstrom": 0.0, "contact_atoms": 34, "contact_atoms_over_3.6_angstrom_from_the_semiconductors": 23, "structure_from_the_learned_potential": {"lattice_angstrom": [[0.0, 5.38, 0.0], [-9.318, 0.0, 0.0], [0.869, 1.738, 36.858]], "species": ["Sn", "Sn", "Rh", "Rh", "Sn", "Sn", "Sn", "Rh", "Sn", "N", "N", "N", "N", "N", "N", "Al", "Al", "Al", "Al", "Al", "Al", "N", "N", "N", "N", "N", "N", "Al", "Al", "Al", "Al", "Al", "Al", "N", "N", "N", "N", "N", "N", "Al", "Al", "Al", "Al", "Al", "Al", "N", "N", "N", "N", "N", "N", "Al", "Al", "Al", "Al", "Al", "Al", "N", "N", "N", "N", "N", "N", "Al", "Al", "Al", "Al", "Al", "Al", "N", "N", "N", "N", "N", "N", "Al", "Al", "Al", "Al", "Al", "Al", "N", "N", "N", "N", "N", "N", "Al", "Al", "Al", "Al", "Al", "Al", "N", "N", "N", "N", "N", "N", "Al", "Al", "Al", "Al", "Al", "Al", "N", "N", "N", "N", "N", "N", "Al", "Al", "Al", "Al", "Al", "Al", "Rh", "Rh", "Sn", "Sn", "Rh", "Sn", "Sn", "Sn", "Rh", "Sn", "Rh", "Sn", "Sn", "Rh", "Rh", "Sn", "Sn", "Sn", "Sn", "Rh", "Rh", "Sn", "Sn", "Sn", "Sn"], "cartesian_positions_angstrom": [[-5.015, 1.254, -14.597], [-2.008, 1.524, -14.674], [-1.299, 4.225, -14.677], [-5.854, 3.896, -14.251], [-8.13, 2.705, -12.479], [-4.073, 3.078, -12.395], [-6.69, 0.138, -12.371], [-1.482, 2.695, -12.382], [-1.414, 0.023, -12.049], [-4.636, 2.707, -10.32], [-7.771, 2.696, -10.283], [-6.231, 0.009, -10.281], [-3.026, 5.354, -10.265], [-0.075, 5.36, -10.225], [-1.54, 2.677, -10.186], [-6.204, 1.83, -9.717], [-4.622, 4.511, -9.713], [-7.815, 4.477, -9.68], [-3.078, 1.764, -9.692], [-0.009, 1.778, -9.66], [-1.566, 4.415, -9.522], [-6.205, 1.804, -7.817], [-4.662, 4.491, -7.813], [-7.768, 4.486, -7.789], [-3.114, 1.788, -7.779], [-9.308, 1.786, -7.758], [-1.557, 4.466, -7.676], [-6.212, 0.009, -7.198], [-4.657, 2.697, -7.19], [-7.759, 2.691, -7.18], [-3.12, 0.003, -7.16], [-9.311, -0.001, -7.15], [-1.555, 2.661, -7.144], [-6.211, 5.382, -5.296], [-7.758, 2.691, -5.283], [-3.116, 5.38, -5.268], [-4.662, 2.693, -5.29], [0.007, -0.002, -5.262], [-1.554, 2.677, -5.257], [-7.76, 4.482, -4.678], [0.005, 1.792, -4.673], [-4.664, 4.482, -4.679], [-6.21, 1.793, -4.682], [-1.555, 4.48, -4.681], [-3.112, 1.792, -4.674], [-7.765, 4.483, -2.781], [0.0, 1.793, -2.781], [-4.659, 4.483, -2.781], [-6.212, 1.793, -2.781], [-1.553, 4.483, -2.781], [-3.106, 1.793, -2.781], [-6.212, 5.38, -2.193], [-7.765, 2.69, -2.193], [-3.106, 5.38, -2.193], [-4.659, 2.69, -2.193], [0.0, 0.0, -2.193], [-1.553, 2.69, -2.193], [-6.212, 5.38, -0.294], [-7.765, 2.69, -0.294], [-3.106, 5.38, -0.294], [-4.659, 2.69, -0.294], [0.0, 0.0, -0.294], [-1.553, 2.69, -0.294], [-7.765, 4.483, 0.294], [0.0, 1.793, 0.294], [-4.659, 4.483, 0.294], [-6.212, 1.793, 0.294], [-1.553, 4.483, 0.294], [-3.106, 1.793, 0.294], [-7.765, 4.483, 2.193], [0.0, 1.793, 2.193], [-4.659, 4.483, 2.193], [-6.212, 1.793, 2.193], [-1.553, 4.483, 2.193], [-3.106, 1.793, 2.193], [-6.212, 5.38, 2.781], [-7.765, 2.69, 2.781], [-3.106, 5.38, 2.781], [-4.659, 2.69, 2.781], [0.0, 0.0, 2.781], [-1.553, 2.69, 2.781], [-6.213, 5.38, 4.686], [-7.77, 2.687, 4.685], [-3.1, 5.379, 4.696], [-4.657, 2.695, 4.687], [-0.002, -0.002, 4.693], [-1.552, 2.692, 4.686], [-7.765, 4.479, 5.259], [-0.006, 1.792, 5.267], [-4.659, 4.489, 5.263], [-6.213, 1.796, 5.252], [-1.548, 4.477, 5.276], [-3.103, 1.798, 5.259], [-6.212, 1.801, 7.155], [-7.761, 4.474, 7.17], [-3.106, 1.804, 7.169], [-4.657, 4.502, 7.185], [-0.011, 1.788, 7.182], [-1.544, 4.469, 7.21], [-3.094, 0.02, 7.721], [-6.226, 0.02, 7.724], [-7.767, 2.674, 7.739], [-4.662, 2.698, 7.726], [-9.298, 5.379, 7.745], [-1.561, 2.666, 7.786], [-7.774, 2.634, 9.648], [-4.666, 2.745, 9.634], [-3.072, 0.027, 9.657], [-6.241, 0.031, 9.652], [-9.269, 5.352, 9.672], [-1.593, 2.649, 9.748], [-1.528, 4.482, 10.136], [-4.66, 4.564, 10.117], [-7.729, 4.403, 10.226], [-6.176, 1.822, 10.347], [-9.311, 1.758, 10.37], [-3.203, 1.784, 10.368], [-7.274, 2.954, 12.501], [-4.762, 1.221, 12.629], [-0.598, 3.918, 12.766], [-4.655, 3.865, 12.789], [-0.299, 1.259, 12.887], [-7.205, 0.179, 13.076], [-2.647, 1.144, 14.145], [-5.903, 2.358, 15.108], [-5.167, 5.075, 15.175], [-8.915, 2.366, 15.196], [-0.581, 5.059, 15.255], [-2.806, 3.646, 15.805], [-7.432, 5.0, 16.655], [-5.04, 3.503, 17.584], [-0.308, 3.568, 17.556], [-4.291, 0.808, 17.572], [-1.293, 0.846, 17.55], [-7.393, 2.112, 18.308], [-2.751, 3.422, 19.1], [-0.483, 2.028, 19.82], [-5.122, 1.894, 19.998], [-8.903, 4.71, 19.916], [-5.872, 4.579, 20.081], [-2.768, 0.529, 20.842], [-7.389, 1.574, 21.521]]}, "structure_relaxed_in_r2scan": {"lattice_angstrom": [[0.0, 5.38, 0.0], [-9.318, 0.0, 0.0], [0.857, 1.802, 36.874]], "species": ["Sn", "Sn", "Rh", "Rh", "Sn", "Sn", "Sn", "Rh", "Sn", "N", "N", "N", "N", "N", "N", "Al", "Al", "Al", "Al", "Al", "Al", "N", "N", "N", "N", "N", "N", "Al", "Al", "Al", "Al", "Al", "Al", "N", "N", "N", "N", "N", "N", "Al", "Al", "Al", "Al", "Al", "Al", "N", "N", "N", "N", "N", "N", "Al", "Al", "Al", "Al", "Al", "Al", "N", "N", "N", "N", "N", "N", "Al", "Al", "Al", "Al", "Al", "Al", "N", "N", "N", "N", "N", "N", "Al", "Al", "Al", "Al", "Al", "Al", "N", "N", "N", "N", "N", "N", "Al", "Al", "Al", "Al", "Al", "Al", "N", "N", "N", "N", "N", "N", "Al", "Al", "Al", "Al", "Al", "Al", "N", "N", "N", "N", "N", "N", "Al", "Al", "Al", "Al", "Al", "Al", "Rh", "Rh", "Sn", "Sn", "Rh", "Sn", "Sn", "Sn", "Rh", "Sn", "Rh", "Sn", "Sn", "Rh", "Rh", "Sn", "Sn", "Sn", "Sn", "Rh", "Rh", "Sn", "Sn", "Sn", "Sn"], "cartesian_positions_angstrom": [[-4.993, 1.258, -14.619], [-2.005, 1.529, -14.684], [-1.352, 4.258, -14.593], [-5.879, 3.92, -14.258], [-8.121, 2.702, -12.471], [-4.079, 3.06, -12.417], [-6.633, 0.149, -12.377], [-1.481, 2.664, -12.351], [-1.42, 0.028, -12.043], [-4.638, 2.711, -10.3], [-7.775, 2.696, -10.252], [-6.228, 0.014, -10.267], [-3.024, 5.359, -10.239], [-0.078, 5.363, -10.21], [-1.543, 2.682, -10.14], [-6.204, 1.836, -9.711], [-4.619, 4.51, -9.714], [-7.816, 4.482, -9.682], [-3.083, 1.771, -9.689], [-0.012, 1.782, -9.656], [-1.566, 4.418, -9.513], [-6.206, 1.803, -7.8], [-4.662, 4.491, -7.799], [-7.767, 4.488, -7.778], [-3.115, 1.79, -7.76], [-9.307, 1.786, -7.74], [-1.555, 4.472, -7.659], [-6.211, 0.009, -7.198], [-4.658, 2.697, -7.189], [-7.759, 2.692, -7.182], [-3.122, 0.006, -7.16], [-9.308, 0.001, -7.147], [-1.554, 2.663, -7.15], [-6.212, 5.384, -5.288], [-7.759, 2.693, -5.277], [-3.115, 5.38, -5.261], [-4.662, 2.696, -5.282], [0.007, -0.001, -5.254], [-1.554, 2.677, -5.254], [-7.759, 4.484, -4.681], [0.005, 1.793, -4.678], [-4.664, 4.485, -4.682], [-6.21, 1.795, -4.686], [-1.555, 4.48, -4.686], [-3.112, 1.793, -4.678], [-7.765, 4.483, -2.781], [0.0, 1.793, -2.781], [-4.659, 4.483, -2.781], [-6.212, 1.793, -2.781], [-1.553, 4.483, -2.781], [-3.106, 1.793, -2.781], [-6.212, 5.38, -2.193], [-7.765, 2.69, -2.193], [-3.106, 5.38, -2.193], [-4.659, 2.69, -2.193], [0.0, 0.0, -2.193], [-1.553, 2.69, -2.193], [-6.212, 5.38, -0.294], [-7.765, 2.69, -0.294], [-3.106, 5.38, -0.294], [-4.659, 2.69, -0.294], [0.0, 0.0, -0.294], [-1.553, 2.69, -0.294], [-7.765, 4.483, 0.294], [0.0, 1.793, 0.294], [-4.659, 4.483, 0.294], [-6.212, 1.793, 0.294], [-1.553, 4.483, 0.294], [-3.106, 1.793, 0.294], [-7.765, 4.483, 2.193], [0.0, 1.793, 2.193], [-4.659, 4.483, 2.193], [-6.212, 1.793, 2.193], [-1.553, 4.483, 2.193], [-3.106, 1.793, 2.193], [-6.212, 5.38, 2.781], [-7.765, 2.69, 2.781], [-3.106, 5.38, 2.781], [-4.659, 2.69, 2.781], [0.0, 0.0, 2.781], [-1.553, 2.69, 2.781], [-6.21, 5.378, 4.679], [-7.769, 2.686, 4.679], [-3.097, 5.378, 4.687], [-4.654, 2.693, 4.681], [-0.0, -0.003, 4.686], [-1.55, 2.69, 4.68], [-7.764, 4.479, 5.266], [-0.005, 1.791, 5.274], [-4.654, 4.488, 5.268], [-6.211, 1.795, 5.256], [-1.547, 4.474, 5.285], [-3.099, 1.795, 5.268], [-6.209, 1.799, 7.145], [-7.758, 4.473, 7.165], [-3.1, 1.796, 7.166], [-4.65, 4.5, 7.173], [-0.011, 1.784, 7.178], [-1.541, 4.465, 7.202], [-3.088, 0.013, 7.752], [-6.218, 0.017, 7.739], [-7.764, 2.671, 7.748], [-4.658, 2.696, 7.735], [-9.297, 5.375, 7.769], [-1.559, 2.665, 7.813], [-7.776, 2.631, 9.636], [-4.66, 2.742, 9.616], [-3.068, 0.02, 9.667], [-6.228, 0.031, 9.638], [-9.271, 5.35, 9.672], [-1.592, 2.648, 9.752], [-1.524, 4.479, 10.205], [-4.658, 4.552, 10.147], [-7.717, 4.408, 10.231], [-6.164, 1.823, 10.34], [-9.306, 1.755, 10.384], [-3.21, 1.781, 10.381], [-7.319, 2.954, 12.411], [-4.766, 1.23, 12.651], [-0.614, 3.946, 12.776], [-4.716, 3.865, 12.795], [-0.326, 1.272, 12.934], [-7.226, 0.176, 13.068], [-2.688, 1.103, 14.205], [-5.969, 2.374, 15.096], [-5.179, 5.086, 15.218], [-8.942, 2.376, 15.21], [-0.629, 5.036, 15.273], [-2.862, 3.609, 15.836], [-7.469, 5.003, 16.66], [-5.091, 3.531, 17.646], [-0.348, 3.57, 17.586], [-4.322, 0.835, 17.592], [-1.329, 0.853, 17.573], [-7.43, 2.106, 18.32], [-2.764, 3.447, 19.09], [-0.475, 2.037, 19.861], [-5.18, 1.915, 20.043], [-8.931, 4.744, 19.929], [-5.913, 4.603, 20.081], [-2.776, 0.595, 20.85], [-7.44, 1.562, 21.551]]}}, {"contact_face": "(101)", "contact_strains_percent": [6.0, -0.3], "area_angstrom2": 58.5, "formula": "Al63N63Rh16Sn28", "electron_barrier_eV": 2.4, "hole_barrier_eV": 3.21, "interface_energy_J_per_m2": 1.9, "rough_electron_barrier_at_the_opposite_face_eV": 3.28, "k_mesh": [6, 4, 1], "largest_force_eV_per_angstrom": 0.044, "relaxation_settled": true, "thickest_mixed_layer_angstrom": 0.0, "contact_atoms": 44, "contact_atoms_over_3.6_angstrom_from_the_semiconductors": 30, "structure_from_the_learned_potential": {"lattice_angstrom": [[0.0, 5.38, 0.0], [-10.871, -2.69, 0.0], [-2.324, 1.341, 37.95]], "species": ["Sn", "Sn", "Rh", "Rh", "Sn", "Sn", "Rh", "Sn", "Rh", "Sn", "Sn", "Sn", "N", "N", "N", "N", "N", "N", "N", "Al", "Al", "Al", "Al", "Al", "Al", "Al", "N", "N", "N", "N", "N", "N", "N", "Al", "Al", "Al", "Al", "Al", "Al", "Al", "N", "N", "N", "N", "N", "N", "N", "Al", "Al", "Al", "Al", "Al", "Al", "Al", "N", "N", "N", "N", "N", "N", "N", "Al", "Al", "Al", "Al", "Al", "Al", "Al", "N", "N", "N", "N", "N", "N", "N", "Al", "Al", "Al", "Al", "Al", "Al", "Al", "N", "N", "N", "N", "N", "N", "N", "Al", "Al", "Al", "Al", "Al", "Al", "Al", "N", "N", "N", "N", "N", "N", "N", "Al", "Al", "Al", "Al", "Al", "Al", "Al", "N", "N", "N", "N", "N", "N", "N", "Al", "Al", "Al", "Al", "Al", "Al", "Al", "N", "N", "N", "N", "N", "N", "N", "Al", "Al", "Al", "Al", "Al", "Al", "Al", "Rh", "Rh", "Rh", "Sn", "Sn", "Sn", "Sn", "Rh", "Sn", "Sn", "Rh", "Rh", "Sn", "Sn", "Sn", "Sn", "Rh", "Rh", "Sn", "Sn", "Sn", "Sn", "Rh", "Rh", "Sn", "Sn", "Sn", "Sn", "Rh", "Rh", "Sn", "Sn"], "cartesian_positions_angstrom": [[-5.493, 4.047, -14.956], [-10.818, 2.5, -14.947], [-10.461, -0.209, -14.507], [-4.313, 1.03, -14.379], [-2.298, 2.694, -14.225], [-7.956, 0.79, -13.972], [-6.1, -0.392, -12.547], [-2.687, -0.137, -12.523], [-10.817, -2.437, -12.394], [-5.134, 2.424, -12.348], [-8.167, 3.213, -12.296], [-10.796, 0.259, -11.927], [-3.081, -0.03, -10.347], [-6.233, -0.019, -10.303], [-1.445, 2.699, -10.26], [-4.656, 2.638, -10.283], [-7.794, 2.711, -10.209], [-10.867, -2.683, -10.184], [-9.406, 0.02, -10.196], [-3.04, 1.781, -9.763], [-4.675, -0.894, -9.763], [-7.785, -0.851, -9.675], [-6.246, 1.75, -9.672], [-1.535, 4.479, -9.656], [-9.334, 1.803, -9.614], [-10.868, -0.955, -9.504], [-3.093, 1.79, -7.843], [-4.652, -0.899, -7.838], [-7.772, -0.883, -7.773], [-6.214, 1.79, -7.787], [-1.56, 4.479, -7.762], [-9.318, 1.795, -7.726], [-0.002, 1.779, -7.662], [-4.65, 2.69, -7.219], [-3.114, 0.002, -7.199], [-6.203, -0.006, -7.192], [-7.761, 2.7, -7.171], [-1.57, 2.689, -7.157], [-9.31, 0.004, -7.135], [-0.007, 5.358, -7.122], [-9.312, -0.001, -5.251], [-6.205, -0.002, -5.289], [-7.758, 2.692, -5.274], [-3.112, 0.003, -5.294], [-4.654, 2.69, -5.307], [-0.005, -0.01, -5.244], [-1.566, 2.689, -5.267], [-0.004, 1.793, -4.677], [-7.758, -0.897, -4.675], [-9.312, 1.794, -4.67], [-4.658, -0.9, -4.687], [-6.206, 1.792, -4.688], [-1.564, 4.481, -4.673], [-3.113, 1.791, -4.68], [0.0, 1.793, -2.781], [-7.765, -0.897, -2.781], [-9.318, 1.793, -2.781], [-4.659, -0.897, -2.781], [-6.212, 1.793, -2.781], [-1.553, 4.483, -2.781], [-3.106, 1.793, -2.781], [-9.318, 0.0, -2.193], [-6.212, 0.0, -2.193], [-7.765, 2.69, -2.193], [-3.106, 0.0, -2.193], [-4.659, 2.69, -2.193], [0.0, 0.0, -2.193], [-1.553, 2.69, -2.193], [-9.318, 0.0, -0.294], [-6.212, 0.0, -0.294], [-7.765, 2.69, -0.294], [-3.106, 0.0, -0.294], [-4.659, 2.69, -0.294], [0.0, 0.0, -0.294], [-1.553, 2.69, -0.294], [0.0, 1.793, 0.294], [-7.765, -0.897, 0.294], [-9.318, 1.793, 0.294], [-4.659, -0.897, 0.294], [-6.212, 1.793, 0.294], [-1.553, 4.483, 0.294], [-3.106, 1.793, 0.294], [0.0, 1.793, 2.193], [-7.765, -0.897, 2.193], [-9.318, 1.793, 2.193], [-4.659, -0.897, 2.193], [-6.212, 1.793, 2.193], [-1.553, 4.483, 2.193], [-3.106, 1.793, 2.193], [-9.318, 0.0, 2.781], [-6.212, 0.0, 2.781], [-7.765, 2.69, 2.781], [-3.106, 0.0, 2.781], [-4.659, 2.69, 2.781], [0.0, 0.0, 2.781], [-1.553, 2.69, 2.781], [-9.321, -0.002, 4.695], [-6.208, 0.001, 4.681], [-7.769, 2.687, 4.691], [-3.106, 0.005, 4.693], [-4.652, 2.694, 4.696], [-0.003, -0.0, 4.696], [-1.554, 2.689, 4.697], [-0.004, 1.792, 5.266], [-7.757, -0.894, 5.247], [-9.322, 1.791, 5.26], [-4.658, -0.889, 5.263], [-6.208, 1.793, 5.25], [-1.56, 4.483, 5.262], [-3.104, 1.793, 5.275], [-7.747, -0.892, 7.154], [-6.206, 1.799, 7.155], [-9.328, 1.783, 7.188], [-1.567, 4.483, 7.18], [-0.002, 1.789, 7.197], [-4.659, -0.878, 7.182], [-3.101, 1.793, 7.212], [-7.756, 2.696, 7.697], [-9.296, -0.025, 7.708], [-4.669, 2.709, 7.722], [-0.022, 5.367, 7.736], [-3.108, -0.007, 7.762], [-6.213, 0.022, 7.751], [-1.55, 2.706, 7.759], [-7.776, 2.679, 9.594], [-9.27, -0.048, 9.652], [-4.672, 2.732, 9.637], [-0.013, 5.353, 9.673], [-3.098, -0.018, 9.724], [-6.215, 0.059, 9.678], [-1.538, 2.703, 9.704], [-9.31, 1.755, 10.082], [-3.126, 1.815, 10.146], [-10.845, -0.917, 10.168], [-4.714, -0.876, 10.284], [-6.23, 1.884, 10.272], [-7.674, -0.964, 10.331], [-1.528, 4.482, 10.444], [-3.337, 0.327, 12.197], [-9.285, -0.345, 12.17], [-6.584, 3.43, 12.671], [-3.641, 3.055, 12.814], [-9.102, 2.262, 12.836], [-5.992, 0.73, 12.941], [-0.832, 1.657, 13.042], [-0.969, 4.358, 13.09], [-8.227, -0.821, 14.616], [-2.893, 0.195, 14.811], [-7.519, 1.81, 15.063], [-2.216, 2.878, 15.225], [-5.147, 3.01, 15.448], [-10.589, 1.611, 15.479], [-5.936, 0.186, 16.789], [-0.418, 1.498, 16.748], [-3.595, 1.469, 17.187], [-8.82, 0.188, 17.091], [-2.741, 4.1, 17.64], [-8.152, 2.869, 17.552], [-5.427, 2.731, 18.962], [0.066, 4.081, 18.908], [-4.553, -0.034, 19.34], [-10.152, -1.316, 19.198], [-2.103, 1.373, 19.573], [-7.634, 0.08, 19.598], [-2.863, 3.946, 20.956], [-8.41, 2.623, 21.106], [-0.319, 5.277, 21.452], [-6.118, 4.048, 21.341], [-10.553, -0.138, 21.716], [-5.042, 1.235, 21.724]]}, "structure_relaxed_in_r2scan": {"lattice_angstrom": [[0.0, 5.38, 0.0], [-10.871, -2.69, 0.0], [-2.267, 1.422, 37.977]], "species": ["Sn", "Sn", "Rh", "Rh", "Sn", "Sn", "Rh", "Sn", "Rh", "Sn", "Sn", "Sn", "N", "N", "N", "N", "N", "N", "N", "Al", "Al", "Al", "Al", "Al", "Al", "Al", "N", "N", "N", "N", "N", "N", "N", "Al", "Al", "Al", "Al", "Al", "Al", "Al", "N", "N", "N", "N", "N", "N", "N", "Al", "Al", "Al", "Al", "Al", "Al", "Al", "N", "N", "N", "N", "N", "N", "N", "Al", "Al", "Al", "Al", "Al", "Al", "Al", "N", "N", "N", "N", "N", "N", "N", "Al", "Al", "Al", "Al", "Al", "Al", "Al", "N", "N", "N", "N", "N", "N", "N", "Al", "Al", "Al", "Al", "Al", "Al", "Al", "N", "N", "N", "N", "N", "N", "N", "Al", "Al", "Al", "Al", "Al", "Al", "Al", "N", "N", "N", "N", "N", "N", "N", "Al", "Al", "Al", "Al", "Al", "Al", "Al", "N", "N", "N", "N", "N", "N", "N", "Al", "Al", "Al", "Al", "Al", "Al", "Al", "Rh", "Rh", "Rh", "Sn", "Sn", "Sn", "Sn", "Rh", "Sn", "Sn", "Rh", "Rh", "Sn", "Sn", "Sn", "Sn", "Rh", "Rh", "Sn", "Sn", "Sn", "Sn", "Rh", "Rh", "Sn", "Sn", "Sn", "Sn", "Rh", "Rh", "Sn", "Sn"], "cartesian_positions_angstrom": [[-5.523, 3.983, -14.934], [-10.87, 2.369, -14.895], [-10.448, -0.358, -14.513], [-4.354, 0.969, -14.385], [-2.303, 2.606, -14.232], [-7.985, 0.768, -13.929], [-6.093, -0.395, -12.51], [-2.738, -0.192, -12.516], [-10.832, -2.469, -12.36], [-5.122, 2.412, -12.348], [-8.174, 3.22, -12.307], [-10.788, 0.257, -11.944], [-3.08, -0.03, -10.322], [-6.228, -0.012, -10.261], [-1.448, 2.704, -10.233], [-4.654, 2.637, -10.271], [-7.794, 2.719, -10.198], [-10.866, -2.671, -10.135], [-9.399, 0.03, -10.173], [-3.039, 1.783, -9.761], [-4.673, -0.895, -9.755], [-7.786, -0.846, -9.669], [-6.245, 1.76, -9.673], [-1.531, 4.483, -9.653], [-9.332, 1.812, -9.612], [-10.866, -0.943, -9.505], [-3.094, 1.789, -7.824], [-4.652, -0.899, -7.818], [-7.771, -0.882, -7.755], [-6.213, 1.796, -7.773], [-1.56, 4.482, -7.743], [-9.315, 1.8, -7.708], [-0.001, 1.788, -7.648], [-4.648, 2.691, -7.216], [-3.113, 0.003, -7.197], [-6.203, -0.002, -7.197], [-7.76, 2.702, -7.169], [-1.57, 2.691, -7.158], [-9.308, 0.009, -7.136], [-0.006, 5.364, -7.131], [-9.311, 0.001, -5.243], [-6.204, 0.001, -5.284], [-7.757, 2.695, -5.265], [-3.113, 0.006, -5.285], [-4.654, 2.692, -5.297], [-0.004, -0.009, -5.24], [-1.566, 2.691, -5.259], [-0.003, 1.794, -4.683], [-7.756, -0.894, -4.681], [-9.312, 1.796, -4.676], [-4.658, -0.898, -4.692], [-6.205, 1.794, -4.693], [-1.563, 4.484, -4.68], [-3.112, 1.793, -4.684], [0.0, 1.793, -2.781], [-7.765, -0.897, -2.781], [-9.318, 1.793, -2.781], [-4.659, -0.897, -2.781], [-6.212, 1.793, -2.781], [-1.553, 4.483, -2.781], [-3.106, 1.793, -2.781], [-9.318, 0.0, -2.193], [-6.212, 0.0, -2.193], [-7.765, 2.69, -2.193], [-3.106, 0.0, -2.193], [-4.659, 2.69, -2.193], [0.0, 0.0, -2.193], [-1.553, 2.69, -2.193], [-9.318, 0.0, -0.294], [-6.212, 0.0, -0.294], [-7.765, 2.69, -0.294], [-3.106, 0.0, -0.294], [-4.659, 2.69, -0.294], [0.0, 0.0, -0.294], [-1.553, 2.69, -0.294], [0.0, 1.793, 0.294], [-7.765, -0.897, 0.294], [-9.318, 1.793, 0.294], [-4.659, -0.897, 0.294], [-6.212, 1.793, 0.294], [-1.553, 4.483, 0.294], [-3.106, 1.793, 0.294], [0.0, 1.793, 2.193], [-7.765, -0.897, 2.193], [-9.318, 1.793, 2.193], [-4.659, -0.897, 2.193], [-6.212, 1.793, 2.193], [-1.553, 4.483, 2.193], [-3.106, 1.793, 2.193], [-9.318, 0.0, 2.781], [-6.212, 0.0, 2.781], [-7.765, 2.69, 2.781], [-3.106, 0.0, 2.781], [-4.659, 2.69, 2.781], [0.0, 0.0, 2.781], [-1.553, 2.69, 2.781], [-9.324, -0.001, 4.684], [-6.208, 0.003, 4.674], [-7.768, 2.688, 4.682], [-3.106, 0.004, 4.688], [-4.651, 2.694, 4.687], [-0.007, 0.001, 4.688], [-1.556, 2.69, 4.69], [-0.007, 1.793, 5.275], [-7.76, -0.891, 5.249], [-9.325, 1.793, 5.264], [-4.658, -0.89, 5.272], [-6.206, 1.796, 5.257], [-1.56, 4.482, 5.276], [-3.103, 1.792, 5.286], [-7.753, -0.885, 7.139], [-6.205, 1.804, 7.149], [-9.331, 1.79, 7.172], [-1.567, 4.477, 7.184], [-0.006, 1.79, 7.189], [-4.662, -0.881, 7.177], [-3.102, 1.79, 7.205], [-7.76, 2.703, 7.707], [-9.3, -0.016, 7.728], [-4.664, 2.706, 7.752], [-0.022, 5.37, 7.766], [-3.111, -0.011, 7.791], [-6.217, 0.023, 7.762], [-1.552, 2.697, 7.796], [-7.776, 2.701, 9.578], [-9.276, -0.023, 9.636], [-4.657, 2.726, 9.651], [-0.017, 5.358, 9.679], [-3.101, -0.032, 9.72], [-6.226, 0.064, 9.661], [-1.54, 2.681, 9.725], [-9.297, 1.775, 10.124], [-3.129, 1.791, 10.218], [-10.822, -0.914, 10.216], [-4.737, -0.878, 10.326], [-6.234, 1.888, 10.265], [-7.692, -0.946, 10.35], [-1.533, 4.471, 10.452], [-3.492, 0.282, 12.282], [-9.285, -0.4, 12.282], [-6.541, 3.548, 12.658], [-3.612, 3.002, 12.871], [-9.125, 2.289, 12.795], [-6.091, 0.822, 12.933], [-0.844, 1.576, 13.095], [-1.079, 4.3, 13.083], [-8.188, -0.883, 14.665], [-2.901, 0.174, 14.876], [-7.566, 1.788, 15.075], [-2.13, 2.816, 15.316], [-5.15, 2.97, 15.455], [-10.557, 1.556, 15.439], [-5.927, 0.134, 16.812], [-0.316, 1.448, 16.749], [-3.659, 1.493, 17.229], [-8.776, 0.122, 17.103], [-2.685, 4.07, 17.655], [-8.134, 2.811, 17.594], [-5.428, 2.724, 18.999], [0.067, 4.057, 18.972], [-4.468, -0.075, 19.386], [-10.13, -1.336, 19.244], [-2.066, 1.339, 19.58], [-7.649, 0.06, 19.642], [-2.798, 3.912, 20.987], [-8.395, 2.614, 21.153], [-0.294, 5.253, 21.516], [-6.104, 4.042, 21.368], [-10.537, -0.176, 21.797], [-4.996, 1.21, 21.769]]}}, {"contact_face": "(110)", "contact_strains_percent": [2.4, -5.9], "area_angstrom2": 25.1, "formula": "Al27N27Rh7Sn10", "electron_barrier_eV": 2.67, "hole_barrier_eV": 2.94, "interface_energy_J_per_m2": 2.03, "rough_electron_barrier_at_the_opposite_face_eV": 3.88, "k_mesh": [6, 6, 1], "largest_force_eV_per_angstrom": 0.095, "relaxation_settled": true, "thickest_mixed_layer_angstrom": 0.0, "contact_atoms": 17, "contact_atoms_over_3.6_angstrom_from_the_semiconductors": 11, "structure_from_the_learned_potential": {"lattice_angstrom": [[0.0, 5.38, 0.0], [-4.659, -2.69, 0.0], [3.043, 1.81, 35.857]], "species": ["Sn", "Rh", "Rh", "Sn", "Sn", "N", "N", "N", "Al", "Al", "Al", "N", "N", "N", "Al", "Al", "Al", "N", "N", "N", "Al", "Al", "Al", "N", "N", "N", "Al", "Al", "Al", "N", "N", "N", "Al", "Al", "Al", "N", "N", "N", "Al", "Al", "Al", "N", "N", "N", "Al", "Al", "Al", "N", "N", "N", "Al", "Al", "Al", "N", "N", "N", "Al", "Al", "Al", "Rh", "Rh", "Rh", "Sn", "Sn", "Sn", "Sn", "Rh", "Rh", "Sn", "Sn", "Sn"], "cartesian_positions_angstrom": [[-3.112, -0.019, -14.498], [-0.782, 4.016, -14.359], [-0.781, 1.326, -14.358], [-1.721, 2.668, -12.349], [-4.499, 2.668, -12.349], [-1.546, 2.685, -10.243], [-0.009, -0.004, -10.242], [-3.107, -0.0, -10.202], [-1.6, -0.871, -9.664], [-4.614, -0.871, -9.664], [-3.107, 1.736, -9.648], [-0.014, 1.784, -7.76], [-1.54, 4.473, -7.761], [-3.107, 1.807, -7.753], [-3.106, -0.004, -7.196], [-1.552, 2.689, -7.163], [-0.002, -0.0, -7.163], [-3.106, -0.002, -5.282], [-0.001, -0.002, -5.266], [-1.553, 2.689, -5.266], [0.002, 1.793, -4.682], [-1.556, 4.483, -4.682], [-3.106, 1.789, -4.683], [0.0, 1.793, -2.781], [-1.553, 4.483, -2.781], [-3.106, 1.793, -2.781], [-3.106, 0.0, -2.193], [0.0, 0.0, -2.193], [-1.553, 2.69, -2.193], [-3.106, 0.0, -0.294], [0.0, 0.0, -0.294], [-1.553, 2.69, -0.294], [0.0, 1.793, 0.294], [-1.553, 4.483, 0.294], [-3.106, 1.793, 0.294], [0.0, 1.793, 2.193], [-1.553, 4.483, 2.193], [-3.106, 1.793, 2.193], [-3.106, 0.0, 2.781], [0.0, 0.0, 2.781], [-1.553, 2.69, 2.781], [-3.106, 0.0, 4.689], [0.0, 0.001, 4.683], [-1.552, 2.69, 4.689], [-0.0, 1.79, 5.269], [-1.551, 4.485, 5.266], [-3.108, 1.795, 5.266], [-4.658, -0.903, 7.182], [-3.107, 1.8, 7.176], [-1.552, -0.891, 7.175], [-1.549, 2.695, 7.74], [-3.108, 0.006, 7.739], [-0.0, -0.005, 7.768], [-1.54, 2.703, 9.652], [-3.117, 0.016, 9.652], [-0.002, 5.354, 9.707], [-1.596, -0.893, 10.273], [-3.066, 1.801, 10.279], [-4.657, -0.904, 10.298], [-2.359, 3.185, 12.566], [-2.412, 0.486, 12.559], [-0.063, 1.845, 12.79], [-0.053, 4.552, 12.973], [-1.657, 1.775, 14.826], [-3.136, -0.912, 14.828], [-0.066, 4.483, 16.151], [-2.409, 0.447, 17.061], [-2.384, 3.137, 17.061], [-0.068, 1.786, 17.995], [-1.529, -0.897, 19.348], [-3.266, 1.792, 19.35]]}, "structure_relaxed_in_r2scan": {"lattice_angstrom": [[0.0, 5.38, 0.0], [-4.659, -2.69, 0.0], [3.052, 1.784, 35.88]], "species": ["Sn", "Rh", "Rh", "Sn", "Sn", "N", "N", "N", "Al", "Al", "Al", "N", "N", "N", "Al", "Al", "Al", "N", "N", "N", "Al", "Al", "Al", "N", "N", "N", "Al", "Al", "Al", "N", "N", "N", "Al", "Al", "Al", "N", "N", "N", "Al", "Al", "Al", "N", "N", "N", "Al", "Al", "Al", "N", "N", "N", "Al", "Al", "Al", "N", "N", "N", "Al", "Al", "Al", "Rh", "Rh", "Rh", "Sn", "Sn", "Sn", "Sn", "Rh", "Rh", "Sn", "Sn", "Sn"], "cartesian_positions_angstrom": [[-3.113, 0.002, -14.615], [-0.797, 4.027, -14.358], [-0.769, 1.336, -14.358], [-1.717, 2.675, -12.344], [-4.499, 2.668, -12.345], [-1.542, 2.688, -10.233], [-0.01, -0.004, -10.232], [-3.106, -0.0, -10.193], [-1.595, -0.872, -9.658], [-4.616, -0.873, -9.66], [-3.106, 1.742, -9.649], [-0.011, 1.784, -7.753], [-1.541, 4.473, -7.752], [-3.106, 1.806, -7.749], [-3.105, -0.003, -7.191], [-1.552, 2.688, -7.16], [-0.001, -0.001, -7.16], [-3.106, -0.001, -5.278], [-0.0, -0.001, -5.262], [-1.552, 2.689, -5.261], [0.002, 1.793, -4.684], [-1.555, 4.483, -4.684], [-3.106, 1.79, -4.684], [0.0, 1.793, -2.781], [-1.553, 4.483, -2.781], [-3.106, 1.793, -2.781], [-3.106, 0.0, -2.193], [0.0, 0.0, -2.193], [-1.553, 2.69, -2.193], [-3.106, 0.0, -0.294], [0.0, 0.0, -0.294], [-1.553, 2.69, -0.294], [0.0, 1.793, 0.294], [-1.553, 4.483, 0.294], [-3.106, 1.793, 0.294], [0.0, 1.793, 2.193], [-1.553, 4.483, 2.193], [-3.106, 1.793, 2.193], [-3.106, 0.0, 2.781], [0.0, 0.0, 2.781], [-1.553, 2.69, 2.781], [-3.107, 0.004, 4.689], [-0.001, 0.003, 4.684], [-1.553, 2.694, 4.689], [-0.001, 1.794, 5.267], [-1.552, 4.489, 5.266], [-3.108, 1.799, 5.266], [-4.66, -0.896, 7.176], [-3.109, 1.804, 7.173], [-1.553, -0.886, 7.173], [-1.551, 2.699, 7.744], [-3.111, 0.01, 7.743], [-0.002, 0.004, 7.772], [-1.537, 2.704, 9.649], [-3.124, 0.017, 9.65], [-0.004, 5.365, 9.693], [-1.592, -0.885, 10.249], [-3.073, 1.808, 10.255], [-4.658, -0.902, 10.331], [-2.327, 3.172, 12.502], [-2.447, 0.476, 12.511], [-0.058, 1.785, 12.809], [-0.055, 4.52, 13.02], [-1.65, 1.766, 14.824], [-3.133, -0.924, 14.827], [-0.066, 4.452, 16.208], [-2.355, 0.426, 17.067], [-2.434, 3.114, 17.06], [-0.066, 1.788, 17.988], [-1.526, -0.932, 19.361], [-3.258, 1.771, 19.365]]}}, {"contact_face": "(100)", "contact_strains_percent": [-3.4, -5.9], "area_angstrom2": 33.4, "formula": "Al36N36Rh9Sn14", "electron_barrier_eV": 1.74, "hole_barrier_eV": 3.87, "interface_energy_J_per_m2": 1.84, "rough_electron_barrier_at_the_opposite_face_eV": 4.0, "k_mesh": [6, 4, 1], "largest_force_eV_per_angstrom": 0.033, "relaxation_settled": true, "thickest_mixed_layer_angstrom": 0.0, "contact_atoms": 23, "contact_atoms_over_3.6_angstrom_from_the_semiconductors": 16, "structure_from_the_learned_potential": {"lattice_angstrom": [[0.0, 5.38, 0.0], [-6.212, 0.0, 0.0], [-2.35, 1.397, 35.712]], "species": ["Sn", "Sn", "Rh", "Rh", "Rh", "Rh", "Sn", "Sn", "N", "N", "N", "N", "Al", "Al", "Al", "Al", "N", "N", "N", "N", "Al", "Al", "Al", "Al", "N", "N", "N", "N", "Al", "Al", "Al", "Al", "N", "N", "N", "N", "Al", "Al", "Al", "Al", "N", "N", "N", "N", "Al", "Al", "Al", "Al", "N", "N", "N", "N", "Al", "Al", "Al", "Al", "N", "N", "N", "N", "Al", "Al", "Al", "Al", "N", "N", "N", "N", "Al", "Al", "Al", "Al", "N", "N", "N", "N", "Al", "Al", "Al", "Al", "Rh", "Sn", "Sn", "Sn", "Sn", "Rh", "Rh", "Sn", "Sn", "Sn", "Sn", "Rh", "Rh", "Sn", "Sn"], "cartesian_positions_angstrom": [[-3.264, 0.017, -14.953], [-1.404, 2.718, -14.95], [-5.444, 4.061, -14.146], [-5.434, 1.371, -14.126], [-3.244, 0.004, -12.382], [-1.422, 2.718, -12.379], [-0.616, 0.033, -12.31], [-4.05, 2.718, -12.309], [-0.033, 5.375, -10.228], [-4.627, 2.684, -10.228], [-1.545, 2.685, -10.216], [-3.114, 5.375, -10.216], [-6.207, 1.803, -9.688], [-4.664, 4.494, -9.69], [-1.587, 4.457, -9.646], [-3.072, 1.767, -9.645], [-4.668, 4.483, -7.774], [-6.202, 1.793, -7.773], [-3.099, 1.789, -7.747], [-1.559, 4.479, -7.747], [-0.003, 0.001, -7.179], [-4.656, 2.691, -7.179], [-3.114, 5.374, -7.17], [-1.545, 2.685, -7.169], [-3.11, 5.376, -5.268], [-4.659, 2.69, -5.274], [-0.0, 0.0, -5.274], [-1.55, 2.687, -5.268], [-4.662, 4.481, -4.683], [0.002, 1.792, -4.683], [-1.553, 4.482, -4.685], [-3.106, 1.792, -4.685], [-4.659, 4.483, -2.781], [0.0, 1.793, -2.781], [-1.553, 4.483, -2.781], [-3.106, 1.793, -2.781], [-3.106, 5.38, -2.193], [-4.659, 2.69, -2.193], [0.0, 0.0, -2.193], [-1.553, 2.69, -2.193], [-3.106, 5.38, -0.294], [-4.659, 2.69, -0.294], [0.0, 0.0, -0.294], [-1.553, 2.69, -0.294], [-4.659, 4.483, 0.294], [0.0, 1.793, 0.294], [-1.553, 4.483, 0.294], [-3.106, 1.793, 0.294], [-4.659, 4.483, 2.193], [0.0, 1.793, 2.193], [-1.553, 4.483, 2.193], [-3.106, 1.793, 2.193], [-3.106, 5.38, 2.781], [-4.659, 2.69, 2.781], [0.0, 0.0, 2.781], [-1.553, 2.69, 2.781], [-3.106, 5.379, 4.698], [-4.658, 2.691, 4.697], [0.0, -0.0, 4.694], [-1.554, 2.69, 4.698], [-4.66, 4.484, 5.256], [0.0, 1.793, 5.252], [-1.552, 4.485, 5.257], [-3.106, 1.793, 5.256], [-6.21, 1.793, 7.175], [-1.55, 4.488, 7.182], [-3.106, 1.793, 7.188], [-4.661, 4.485, 7.187], [-4.664, 2.69, 7.713], [-1.546, 2.694, 7.72], [-3.104, 5.375, 7.728], [-0.001, 0.007, 7.737], [-4.658, 2.686, 9.657], [-1.544, 2.688, 9.644], [-3.106, 5.37, 9.673], [-0.0, 0.013, 9.676], [-3.082, 1.785, 10.173], [-4.663, 4.501, 10.227], [-1.554, 4.476, 10.234], [-0.024, 1.788, 10.261], [-4.688, 2.731, 12.006], [-0.696, 4.053, 12.823], [-2.494, 1.486, 12.917], [-5.693, 1.385, 14.013], [-3.709, 4.152, 13.998], [-1.586, 0.075, 15.022], [-1.576, 2.773, 15.23], [-5.658, 4.1, 16.189], [-3.709, 1.448, 16.199], [-0.598, 1.424, 17.378], [-2.562, 4.124, 17.382], [-4.678, 2.772, 18.586], [-4.689, 0.083, 18.366], [-2.577, 1.414, 19.514], [-0.58, 4.12, 19.512]]}, "structure_relaxed_in_r2scan": {"lattice_angstrom": [[0.0, 5.38, 0.0], [-6.212, 0.0, 0.0], [-2.353, 1.368, 35.82]], "species": ["Sn", "Sn", "Rh", "Rh", "Rh", "Rh", "Sn", "Sn", "N", "N", "N", "N", "Al", "Al", "Al", "Al", "N", "N", "N", "N", "Al", "Al", "Al", "Al", "N", "N", "N", "N", "Al", "Al", "Al", "Al", "N", "N", "N", "N", "Al", "Al", "Al", "Al", "N", "N", "N", "N", "Al", "Al", "Al", "Al", "N", "N", "N", "N", "Al", "Al", "Al", "Al", "N", "N", "N", "N", "Al", "Al", "Al", "Al", "N", "N", "N", "N", "Al", "Al", "Al", "Al", "N", "N", "N", "N", "Al", "Al", "Al", "Al", "Rh", "Sn", "Sn", "Sn", "Sn", "Rh", "Rh", "Sn", "Sn", "Sn", "Sn", "Rh", "Rh", "Sn", "Sn"], "cartesian_positions_angstrom": [[-3.264, 0.017, -14.96], [-1.393, 2.737, -14.956], [-5.437, 4.071, -14.133], [-5.429, 1.378, -14.135], [-3.243, 0.02, -12.394], [-1.416, 2.712, -12.394], [-0.601, 0.04, -12.297], [-4.057, 2.726, -12.299], [-0.041, 5.379, -10.214], [-4.619, 2.686, -10.215], [-1.534, 2.689, -10.198], [-3.124, 5.378, -10.199], [-6.201, 1.805, -9.68], [-4.67, 4.494, -9.683], [-1.593, 4.46, -9.64], [-3.065, 1.77, -9.64], [-4.671, 4.483, -7.762], [-6.201, 1.794, -7.76], [-3.098, 1.792, -7.734], [-1.561, 4.481, -7.734], [-0.004, 0.002, -7.177], [-4.654, 2.692, -7.177], [-3.116, 5.377, -7.172], [-1.543, 2.687, -7.171], [-3.11, 5.378, -5.263], [-4.658, 2.692, -5.266], [-0.001, 0.002, -5.266], [-1.549, 2.689, -5.262], [-4.662, 4.483, -4.687], [0.002, 1.793, -4.688], [-1.554, 4.483, -4.691], [-3.105, 1.793, -4.691], [-4.659, 4.483, -2.781], [0.0, 1.793, -2.781], [-1.553, 4.483, -2.781], [-3.106, 1.793, -2.781], [-3.106, 5.38, -2.193], [-4.659, 2.69, -2.193], [0.0, 0.0, -2.193], [-1.553, 2.69, -2.193], [-3.106, 5.38, -0.294], [-4.659, 2.69, -0.294], [0.0, 0.0, -0.294], [-1.553, 2.69, -0.294], [-4.659, 4.483, 0.294], [0.0, 1.793, 0.294], [-1.553, 4.483, 0.294], [-3.106, 1.793, 0.294], [-4.659, 4.483, 2.193], [0.0, 1.793, 2.193], [-1.553, 4.483, 2.193], [-3.106, 1.793, 2.193], [-3.106, 5.38, 2.781], [-4.659, 2.69, 2.781], [0.0, 0.0, 2.781], [-1.553, 2.69, 2.781], [-3.106, 5.382, 4.69], [-4.658, 2.693, 4.69], [0.0, 0.001, 4.687], [-1.553, 2.692, 4.691], [-4.659, 4.486, 5.266], [0.001, 1.793, 5.262], [-1.552, 4.486, 5.266], [-3.106, 1.795, 5.266], [-6.209, 1.794, 7.168], [-1.55, 4.49, 7.175], [-3.108, 1.795, 7.179], [-4.66, 4.484, 7.178], [-4.664, 2.692, 7.746], [-1.547, 2.695, 7.743], [-3.105, 5.378, 7.753], [0.001, 0.007, 7.762], [-4.662, 2.69, 9.655], [-1.547, 2.696, 9.639], [-3.102, 5.379, 9.67], [0.002, 0.009, 9.676], [-3.081, 1.795, 10.214], [-4.653, 4.506, 10.263], [-1.553, 4.477, 10.28], [-0.029, 1.786, 10.294], [-4.691, 2.736, 11.986], [-0.694, 4.041, 12.857], [-2.476, 1.459, 12.932], [-5.711, 1.364, 13.999], [-3.687, 4.12, 14.018], [-1.585, 0.048, 15.046], [-1.579, 2.742, 15.287], [-5.659, 4.081, 16.212], [-3.71, 1.418, 16.234], [-0.593, 1.405, 17.426], [-2.561, 4.096, 17.431], [-4.685, 2.743, 18.736], [-4.691, 0.051, 18.356], [-2.588, 1.373, 19.6], [-0.574, 4.12, 19.6]]}}], "notes_on_the_results": {"notes": ["the search could add or remove atoms at the chemical potentials given, as if from a reservoir, and the interface energy includes what that gained; had the two crystals been their only source, with pure elements left over, the same cells would give 2.22 J/m², or less if those elements reacted in turn"]}, "run_times": ["structure search with the learned potential PET-MAD, 4 runs (71 to 170 atoms): 369 to 569 s each on 16 vCPUs (AMD EPYC, Intel Xeon).", "r²SCAN relaxation in our DFT code, 4 runs (71 to 170 atoms): 81 to 819 s each on 16 vCPUs (AMD EPYC).", "r²SCAN single point in our DFT code (142 atoms): 1,172 s on 16 vCPUs (Intel Xeon).", "r²SCAN single point in our DFT code, 3 runs (71 to 170 atoms): 49 to 301 s each on 16 vCPUs (AMD EPYC)."]}